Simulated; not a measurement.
{"formula": "Zr2Ni2AlSb", "space_group": "I-42d", "property": "band gap under pressure", "method": {"name": "r²SCAN, from cells of slightly less and more volume with the shape and atoms relaxed, at 0 K", "program": "dft", "known_error": "In our tests of r²SCAN on nine mostly stiff crystals without moments, the gap's dE/d ln V was on average 1.0 eV from the measured one and its dE/dP 7 meV per GPa, though a soft crystal's error per GPa can be many times that."}, "notes": ["The slopes leave out spin–orbit coupling, which can change them.", "The remaining notes are on the crystal's structure and ground state.", "In an intermetallic compound, boride, carbide or silicide of a transition metal, the gap in r²SCAN can be too wide as well as too narrow."], "caution": "Some of these results are doubtful; see the notes after them.", "structure": {"cell": {"a": 6.022, "c": 12.049}, "sites": [["Zr", "8c", 0, 0, 0.244], ["Ni", "8d", 0.2454, 0.25, 0.125], ["Al", "4a", 0, 0, 0], ["Sb", "4b", 0, 0, 0.5]], "relaxed_in": "r²SCAN", "starting_structure": "a calculated one from the Open Quantum Materials Database"}, "values": {"gap_slope_with_pressure_meV_per_GPa": -1.2, "gap_slope_with_log_volume_eV": 0.16, "least_direct_gap_slope_with_log_volume_eV": 0.21, "hydrostatic_bulk_modulus_GPa": 132}, "ground_state": {"method": "r²SCAN", "program": "dft", "energy_above_hull_meV_per_atom": 0, "band_gap_eV": 0.68, "band_gap_with_spin_orbit_eV": 0.68, "magnetic_order": "none"}, "notes_on_the_results": {"notes": ["With 2% less and more volume (steps of 0.02 in ln V), and the shape and atoms relaxed, the pressure changes by +2.76 and −2.54 GPa, which is a bulk modulus of 132 GPa. Each 1% of volume changes a by 0.33% and c by 0.34%.", "The r²SCAN gap changes by −4 meV when squeezed and by +2 meV when stretched, so dE/d ln V is 0.16 eV and dE/dP is −1.2 meV per GPa.", "The least direct gap changes by −5 meV when squeezed and by +4 meV when stretched, so its dE/d ln V is 0.21 eV and its dE/dP is −1.6 meV per GPa.", "A slope of under 1 eV in the volume is within the method's error, so even its sign is unsure."]}, "run_times": {"this_property": ["r²SCAN relaxation in a fixed cell, 5 runs (12 atoms, 200 k-points): from 9 s (1 step) to 20 s (4 steps) on 16 vCPUs (AMD EPYC), summing to 65 s.", "r²SCAN single point with band energies, 3 runs (12 atoms): from 19 s (5×5×5 k-mesh, bands at 31 k-points) to 26 s (5×5×5 k-mesh, bands at 37 k-points) on 4 vCPUs (AMD EPYC), summing to 67 s.", "Together these used 22 vCPU-minutes."]}}